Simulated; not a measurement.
{"formula": "CoNi9Pt2", "space_group": "P4/mmm", "property": "magnetic ground state among collinear orders", "method": {"name": "r²SCAN", "program": "dft", "known_error": "On metals of V to Ni other than oxides and halides in our tests, it told rightly whether a magnet has a net moment or is an antiferromagnet in 82 of 96, made strong magnets' net moments 14% too large on average, and gave moments to 13 of 22 that have no magnetic order. Its competing phases and elements may have used any of our builds. Put on one zero, their energies agreed within 0.13 meV per atom in nine of ten, but about one magnetic run in fifty ended in another state."}, "notes": ["The moments are spins alone, and a site's is that within a sphere whose radius is about 0.4 of its atom's shortest bond.", "A label such as Ni1 counts that element's sites, in the structure's order.", "The values with spin–orbit coupling rest on a further run, with no atom moved and the spins started along c. All the others leave it out.", "Moments that are too large can reverse the polarisation's sign, as they do in iron.", "r²SCAN puts the magnetic metals Cr, Fe and Co too low in energy beside many of their compounds, so one that has been made can seem unstable, most of all where that element is among its competing phases.", "In our tests r²SCAN made most magnetic metals' net moments too large, a few by over half. A weak moment can be several times too large, and even a large one may not be real."], "caution": "Some of these results are doubtful; see the notes after them.", "values": {"magnetic_order": "ferromagnetic", "kind_of_order_is_decided_in_this_method": true, "net_moment_μB_per_formula_unit": 9.75, "magnetisation_T": 0.83, "site_moments_μB": {"Co": 2.1, "Ni1": 0.81, "Ni2": 0.9, "Ni3": 0.85, "Ni4": 0.86, "Pt": 0.33}, "spin_polarisation_at_fermi_level_percent": -74, "with_spin_orbit": {"sizes_of_spin_moments_μB": {"Co": 2.1, "Ni": 0.86, "Pt": 0.34}, "net_spin_moment_μB_per_formula_unit": 9.81}, "without_it_on_the_same_k_points": {"sizes_of_spin_moments_μB": {"Co": 2.1, "Ni": 0.88, "Pt": 0.34}, "net_spin_moment_μB_per_formula_unit": 9.91}, "list_of_orders": [{"order": "parallel spins", "energy_meV_per_magnetic_atom": 0}, {"order": "spins opposed in none of the Co–Ni4 pairs at 2.44 Å, half of the Ni3–Ni4 pairs at 2.56 Å and half of the Ni2–Ni4 pairs at 3.65 Å", "energy_meV_per_magnetic_atom": 24}, {"order": "spins opposed in none of the Co–Ni4 pairs at 2.44 Å, all of the Ni3–Ni4 pairs at 2.56 Å and all of the Ni2–Ni4 pairs at 3.65 Å (0.2 to 0.9 μB on Ni)", "energy_meV_per_magnetic_atom": 43}, {"order": "spins opposed in all of the Co–Ni4 pairs at 2.44 Å, none of the Ni3–Ni4 pairs at 2.56 Å and none of the Ni2–Ni4 pairs at 3.65 Å (1.6 μB on Co)", "energy_meV_per_magnetic_atom": 81}]}, "structure": {"cell": {"a": 3.603, "c": 10.601}, "sites": [["Co", "1a", 0, 0, 0], ["Ni", "1c", 0.5, 0.5, 0], ["Ni", "2e", 0, 0.5, 0.5], ["Ni", "2h", 0.5, 0.5, 0.3277], ["Ni", "4i", 0, 0.5, 0.1555], ["Pt", "2g", 0, 0, 0.3289]], "relaxed_in": "r²SCAN", "starting_structure": "a calculated one from the Alexandria database"}, "ground_state": {"method": "r²SCAN", "program": "dft", "energy_above_hull_meV_per_atom": 9}, "notes_on_the_results": {"notes": ["By their coarse meshes of k-points, the list's energies can be several meV off.", "The polarisation is averaged over about 0.1 eV, and is negative since it favours the minority spin.", "This is the lowest state found from 28 collinear starts. The list's distances and energies, per Co or Ni atom, are from rougher runs with fewer k-points, on the structure relaxed from parallel spins. With the two compared states relaxed and with the full k-points, the best other state lies 19.7 meV per Co or Ni atom higher. The list leaves out further states, from +102 up."]}}